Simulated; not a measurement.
{"formula": "Co2SiO4", "space_group": "Pnma", "property": "sound speeds, the Debye temperature, and rough estimates of the thermal conductivity", "method": {"name": "Christoffel's equation for sound, starting from the crystal as relaxed in RPBE", "program": "dft", "in_general": "The elastic constants, from strained cells in the ground state's own method, give the speeds and the Debye temperature. Cahill's model gives the conductivity of a glass, and Slack's formula a rough one for the crystal, with no scattering calculated and the anharmonicity guessed from Poisson's ratio. In our test on 51 measured crystals, with r²SCAN's elastic constants, Slack's was typically off by a factor of 2.6, either way. The ground state's own program gives the stresses. Our own scripts fit the elastic constants to them, and apply the published formulas."}, "values": {"longitudinal_sound_speed_of_a_polycrystal_in_km/s": null, "shear_sound_speed_of_a_polycrystal_in_km/s": null, "Debye_mean_of_the_sound_speeds_in_km/s": null, "highest_sound_speed_in_any_direction_in_km/s": null, "lowest_sound_speed_in_any_direction_in_km/s": null, "acoustic_impedance_of_a_polycrystal_in_MRayl": null, "Debye_temperature_from_the_elastic_constants_in_K": null, "least_lattice_thermal_conductivity_at_300_K_by_Cahill's_model_in_W/(m_K)": null, "lattice_thermal_conductivity_at_300_K_by_Slack's_formula_in_W/(m_K)": null}, "structure": {"cell": {"a": 10.473, "b": 6.085, "c": 4.872}, "sites": [["Co", "4a", 0, 0, 0], ["Co", "4c", 0.2227, 0.25, 0.4933], ["Si", "4c", 0.4055, 0.25, 0.926], ["O", "4c", 0.0527, 0.25, 0.714], ["O", "4c", 0.4071, 0.25, 0.2646], ["O", "8d", 0.1631, 0.5329, 0.2801]], "relaxed_in": "RPBE", "starting_structure": "a measured one from the Crystallography Open Database"}, "notes_on_the_results": {"notes": ["Sound, from the elastic constants by the DFT code's RPBE: not settled. A strained cell lies 0.9 meV per atom lower than it would if its stress were linear in the strain, so the stresses give no reliable elastic constants. That can happen where a strain lets an open shell's orbitals or spins settle into another state, or where the crystal is near an instability."]}, "run_times": {"this_calculation": ["RPBE relaxation in a fixed cell for the elastic constants, 9 runs (56 atoms, 160 k-points, spin-polarised): from 4.1 min (3 steps) to 1.8 h (9 steps) on 16 vCPUs, summing to 5.6 h.", "RPBE relaxation in a fixed cell for the elastic constants, with its SCF unconverged (56 atoms, 160 k-points, spin-polarised): 29 min on 16 vCPUs (AMD EPYC).", "RPBE single point for the elastic constants (56 atoms, 160 k-points, spin-polarised): 4.5 min on 16 vCPUs (Intel Xeon).", "Together these used 98 vCPU-hours."]}}